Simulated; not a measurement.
{"formula": "ScF3", "space_group": "Pm-3m", "property": "relaxed structure and ground state", "method": {"name": "RPBE", "program": "dft", "in_general": "The crystal is relaxed with density functional theory in a plane-wave PAW code, using RPBE, a GGA functional, with spin. DFT starts from a learned potential's guess (PET-MAD or PET-OMat) where that lies near the starting structure, and from the starting structure too where the guess goes far. A few collinear magnetic orders are tried wherever a moment survives, and the relaxation keeps the starting symmetry unless such an order lowers it. All this is at 0 K, for perfectly ordered crystals, without zero-point energy, spin–orbit coupling, a Hubbard U or long-range dispersion forces."}, "structure": {"cell": {"a": 4.106}, "sites": [["Sc", "1a", 0, 0, 0], ["F", "3d", 0.5, 0, 0]], "relaxed_in": "RPBE", "starting_structure": "a measured one from the Crystallography Open Database", "before_relaxation": {"space_group": "Pm-3m", "cell": {"a": 4.012}, "sites": [["Sc", "1a", 0, 0, 0], ["F", "3d", 0.5, 0, 0]]}}, "values": {"volume_Å3_per_atom": 17.31, "density_g_per_cm3": 2.45, "formation_energy_eV_per_atom": -3.879, "band_gap_eV": 6.03, "least_direct_gap_eV": 6.53, "magnetic_order": "none"}, "measured": ["Measured at 300 K: a = 4.012 Å (Hu et al., Journal of the American Chemical Society, 2014; COD 4127282). The relaxed volume is 7.2% larger."], "notes_on_the_results": {"notes": ["Relaxed ScF₃: space group Pm-3m, 4 atoms in the primitive cell, 17.31 Å³ per atom, 2.45 g/cm³", "Neighbours: Sc has 6 F at 2.05 Å [ScF₆ octahedron]. F has 2 Sc at 2.05 Å (180° apart).", "Formation energy: −3.879 eV per atom, from hcp Sc (space group P6_3/mmc, ferromagnetic in RPBE, unlike the real metal) and F₂ molecules.", "Magnetism: no moments survive from a start with parallel spins.", "Band gap (RPBE): 6.03 eV, indirect, from R to Γ. The least direct gap is 6.53 eV, at Γ."]}, "run_times": {"this_calculation": ["RPBE single point, 2 runs (4 atoms): 1 s (9×9×9 k-mesh) and 2 s (128 k-points, spin-polarised) on 4 vCPUs (Intel Xeon).", "RPBE relaxation (4 atoms, 128 k-points, 5 steps): 3 s on 4 vCPUs (Intel Xeon).", "RPBE single point with band energies, 2 runs (4 atoms, 128 k-points): 1 s (bands at 49 k-points) and 1 s (bands at 4 k-points) on 4 vCPUs (Intel Xeon).", "Together these used 32 vCPU-seconds."]}}